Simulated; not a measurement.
{"formula": "Cs2(N3)Br", "space_group": "P4/mbm", "property": "spin–orbit splittings at the band edges", "method": {"name": "r²SCAN with spin–orbit coupling", "program": "dft", "known_error": "In our tests on 11 semiconductors with no atom heavier than tellurium, r²SCAN's split-off energies were typically 5% under the measured ones (in Carrier and Wei, arXiv:cond-mat/0403409), while its gaps are usually too narrow, and its spin splittings have had only one test against measurement (Sakano et al., arXiv:1205.3005)."}, "notes": ["The bands, and so the gap, were made self-consistent with spin–orbit coupling, with no atom moved.", "The crystal has an inversion, which with time reversal keeps every level twofold, so no band's spins are split.", "The remaining notes are on the crystal's structure and ground state.", "r²SCAN makes azides too stable beside N₂. So an azide can seem stable though the real one would release energy by giving off N₂.", "The gap in r²SCAN+rVV10 is typically 20 to 30% too narrow, by our tests."], "values": {"r²SCAN_gap_without_the_coupling_eV": 4.49, "r²SCAN_gap_with_the_coupling_eV": 4.49, "valence_top_at": "Z", "conduction_bottom_at": "Z", "valence_spin_splitting_meV": 0, "valence_spin_splitting_coefficient_α_eV_Å": 0, "conduction_spin_splitting_meV": 0, "conduction_spin_splitting_coefficient_α_eV_Å": 0}, "structure": {"cell": {"a": 6.266, "c": 8.15}, "sites": [["Cs", "4e", 0, 0, 0.2462], ["N", "2c", 0, 0.5, 0.5], ["N", "4h", 0.1329, 0.6329, 0.5], ["Br", "2d", 0, 0.5, 0]], "relaxed_in": "r²SCAN+rVV10", "starting_structure": "a calculated one from the Materials Cloud three-dimensional crystals database, as copied in the data set Massive Atomic Diversity"}, "ground_state": {"method": "r²SCAN+rVV10", "program": "dft", "energy_above_hull_meV_per_atom": 0, "magnetic_order": "none"}, "notes_on_the_results": {"notes": ["Without the coupling, neither edge is a threefold level that lies clear of the other bands, so no split-off energy is given."]}, "run_times": {"this_property": ["r²SCAN single point, 2 runs (12 atoms): 7 s (36 k-points) and 8 s (108 k-points) on 4 vCPUs (AMD EPYC).", "r²SCAN single point with band energies (12 atoms, 36 k-points, bands at 65 k-points): 6 s on 16 vCPUs (AMD EPYC).", "r²SCAN single point with band energies (12 atoms, 36 k-points, bands at 17 k-points): 7 s on 4 vCPUs (AMD EPYC).", "r²SCAN+SOC single point with band energies (12 atoms, 36 k-points, with a search for the band edges over many further k-points): 6 s on 16 vCPUs (AMD EPYC).", "Together these used 4.7 vCPU-minutes."]}}